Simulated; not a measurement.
{"formula": "TaW5", "space_group": "Cmmm", "property": "optical response and colour of a metal", "method": {"name": "r²SCAN", "program": "dft", "known_error": "In our tests on 21 metals, its reflectance near 633 nm missed the measured one by 4 percentage points in the median, but by 19 to 28 in copper, TiN and AuAl₂, and in an earlier test by 38 in VN."}, "notes": ["The spectrum is that of independent particles, without local fields or spin–orbit coupling. The free electrons' damping isn't calculated, but taken as 0.1 eV. The transitions between bands are smeared by 0.1 eV, and their lifetimes, which would smooth peaks and dips, are left out.", "A reflectance is a flat surface's at normal incidence, and the colour is that of its mirror reflection in daylight. They and ε are means over polarisations. The film is free-standing and has that mean ε, and the sunlight is AM1.5G. The sphere is far smaller than the wavelength, and a value for a range is a mean over photon energy.", "The lowest plasmon is taken as the first energy at which ε₁ rises through zero with an ε₂ under 2, or under 5 if that zero is sharp."], "structure": {"cell": {"a": 4.506, "b": 9.568, "c": 4.505}, "sites": [["Ta", "2a", 0, 0, 0], ["W", "2c", 0.5, 0, 0.5], ["W", "4i", 0, 0.3313, 0], ["W", "4j", 0, 0.168, 0.5]], "relaxed_in": "r²SCAN", "starting_structure": "a calculated one from the Alexandria database"}, "values": {"unscreened_plasma_energy_of_free_electrons_eV": 6.48, "least_unscreened_plasma_energy_over_polarisations_eV": 6.35, "polarisation_of_plasmon_and_onset": "none, as they are those of the mean ε", "lowest_plasmon_eV": null, "interband_onset_eV": null, "reflectance_percent": {"450 nm": 52, "550 nm": 54, "633 nm": 57, "650 nm": 58}, "permittivity_at_633_nm": {"ε1": -0.88, "ε2": 24}, "interband_ε2": {"0.5 eV": 37, "0.75 eV": 28, "1 eV": 35, "1.25 eV": 34, "1.5 eV": 30, "2 eV": 23, "3 eV": 20, "5 eV": 19}, "plasmonic_quality_−ε1/ε2_at_633_nm": 0.04, "colour_CIELAB": {"L*": 79, "a*": 2, "b*": 2, "C*": 3}, "sunlight_absorbed_by_an_opaque_piece_percent": 38, "daylight_through_a_10_nm_film_percent": 20, "width_of_hyperbolic_range_eV": 0.0, "absorption_of_a_small_sphere_in_water_um2_per_um3": {"400 to 700 nm": 11, "700 to 1350 nm": 4.4}, "mean_interband_ε2_from_800_to_2500_nm": 32}, "ground_state": {"method": "r²SCAN", "program": "dft", "energy_above_hull_meV_per_atom": 0, "magnetic_order": "none"}, "notes_on_the_results": {"notes": ["The free electrons' plasma energy is 6.48 eV (6.6 along a, 6.5 along b and 6.3 along c). The mean ε₁ first rises through zero at 2.07 eV, but with an ε₂ of 23 that is too damped to count as a plasmon. The mean ε has no plasmon up to 24 eV.", "Up to 8 eV, the mean ε₂ of the transitions between bands has a local peak of 23 at 5.5 eV. It is already over 1 at 0.3 eV, the lowest energy that is looked at, so no onset is given.", "The absorption of a small sphere of it in water has no strong, clear peak between 0.5 and 5 eV, but rises to 24 μm² per μm³ by 5 eV. The sphere's plasmon needs ε₁ near −3.5 and a small ε₂.", "From 5.33 eV to 5.43 eV, ε₁ is negative for one polarisation and positive for another, and that is the widest of several such stretches. But to count as hyperbolic it has to be larger in size than ε₂ in both, and no such range is 0.05 eV wide. Within that stretch it comes nearest at 5.38 eV, where ε is 0.36 + 23i along a, −1.2 + 23i along b and 1.0 + 23i along c."]}, "run_times": {"this_property": ["r²SCAN single point with independent-particle optics (6 atoms, 640 k-points, 320-point k-mesh for the optics, 103 bands, k·p interpolation between the k-points): 93 s on 4 vCPUs (Intel Xeon 6975P-C)."]}}